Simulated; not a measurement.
{"formula": "C14H14IN3O2", "space_group": "P-1", "property": "effective masses", "method": {"name": "r²SCAN+rVV10 without spin–orbit coupling or phonons, as the bare bands' conductivity masses, averaged over each edge's carriers at 300 K", "program": "The DFT code and BoltzTraP2 26.3.1"}, "notes": ["A carrier's mass is the harmonic mean over directions.", "The distance to the next band is the least at one k-point, among the states within 0.1 eV of the edge.", "A density-of-states mass gives the effective density of states at 300 K, and can lie under the conductivity mass where a band isn't parabolic.", "Values are capped at 50 mₑ. A heavier mass is only rough, and the interpolation's noise can make it far too light.", "Coordinates of k are in the reciprocal axes of the conventional cell.", "The remaining notes are on the crystal's structure and ground state.", "In a crystal of molecules, the gap in r²SCAN+rVV10 was typically 35 to 45% narrower than by G₀W₀ in our tests."], "values": {"electron_mass_mₑ": 3.1, "electron_masses_by_direction_mₑ": {"at 13° from [110]": 1.9, "at 17° from a": 2.3, "normal to the ab plane": "over 50"}, "electron_density_of_states_mass_mₑ": 3.6, "effective_density_of_conduction_states_at_300_K_per_cm3": 1.7e+20, "conduction_bottom_at": "zone-boundary point k = (0.5, 0, −0.5)", "distance_to_the_next_conduction_band_eV": 0.16, "hole_mass_mₑ": 32, "hole_masses_by_direction_mₑ": {"at 6° from a": 14, "at 12° from c": "over 50", "normal to the ac plane": "over 50"}, "hole_density_of_states_mass_mₑ": 12, "effective_density_of_valence_states_at_300_K_per_cm3": 1e+21, "valence_top_at": "zone-boundary point k = (0, 0, 0.5)", "distance_to_the_next_valence_band_eV": 0.23}, "structure": {"cell": {"a": 7.185, "b": 9, "c": 11.978, "alpha": 97.79, "beta": 107.77, "gamma": 102.53}, "sites": [["C", "2i", 0.0166, 0.3489, 0.0773], ["C", "2i", 0.0175, 0.3392, 0.3794], ["C", "2i", 0.0331, 0.7054, 0.8287], ["C", "2i", 0.0609, 0.7451, 0.0368], ["C", "2i", 0.1598, 0.8552, 0.8499], ["C", "2i", 0.1905, 0.8946, 0.0601], ["C", "2i", 0.2373, 0.9477, 0.9656], ["C", "2i", 0.2746, -0.0019, 0.1836], ["C", "2i", 0.3064, 0.8546, 0.3545], ["C", "2i", 0.4328, 0.565, 0.8717], ["C", "2i", 0.4646, 0.5604, 0.6824], ["C", "2i", 0.4655, 0.8009, 0.4191], ["C", "2i", 0.4725, 0.6516, 0.5922], ["C", "2i", 0.4738, 0.7219, 0.5131], ["H", "2i", 0.0197, 0.7016, 0.1087], ["H", "2i", 0.0836, 0.2416, 0.393], ["H", "2i", 0.0971, 0.4362, 0.4564], ["H", "2i", 0.1148, 0.4657, 0.0956], ["H", "2i", 0.1437, 0.6975, 0.6324], ["H", "2i", 0.1549, 0.032, 0.2104], ["H", "2i", 0.2029, 0.9003, 0.7795], ["H", "2i", 0.2904, 0.471, 0.8363], ["H", "2i", 0.3375, 0.0637, 0.982], ["H", "2i", 0.3309, 0.4581, 0.645], ["H", "2i", 0.386, 0.1041, 0.1875], ["H", "2i", 0.4002, 0.4834, 0.2931], ["H", "2i", 0.4307, 0.645, 0.948], ["H", "2i", 0.4395, 0.4858, 0.0993], ["O", "2i", 0.0472, 0.3966, 0.2791], ["O", "2i", 0.4537, 0.6533, 0.7849], ["N", "2i", 0.3754, 0.9222, 0.2755], ["N", "2i", 0.3809, 0.1615, 0.6259], ["N", "2i", 0.4364, 0.0891, 0.7122], ["I", "2i", 0.0252, 0.8414, 0.3699]], "relaxed_in": "r²SCAN+rVV10", "starting_structure": "a measured one from the Crystallography Open Database"}, "ground_state": {"method": "r²SCAN+rVV10", "program": "dft", "energy_above_hull_meV_per_atom": 366, "magnetic_order": "none"}, "notes_on_the_results": {"notes": ["Electrons, whose edge lies at the zone-boundary point k = (0.5, 0, −0.5): 1.91 mₑ at 13° from [110], 2.27 at 17° from a and 180 normal to the ab plane, with a harmonic mean of 3.10. Their density-of-states mass, with all bands and valleys, is 3.60 mₑ. At the edge's own wavevector, the next band lies 0.28 eV higher. Among the states within 0.1 eV of the edge, that vertical distance falls to about 0.16 eV.", "Holes, whose edge lies at the zone-boundary point k = (0, 0, 0.5): 13.6 mₑ at 6° from a, 59 at 12° from c and 330 normal to the ac plane, with a harmonic mean of 32.0. Their density-of-states mass, with all bands and valleys, is 11.7 mₑ. At the edge's own wavevector, the next band lies 0.28 eV lower. Among the states within 0.1 eV of the edge, that vertical distance falls to about 0.23 eV."], "on_the_method": {"known_error": "We have no test on crystals of molecules or on bands as narrow as its electrons' and holes', whose masses depend strongly on the functional, and whose real carriers often hop as small polarons."}}, "run_times": {"this_property": ["r²SCAN+rVV10 single point with band energies, 5 runs (68 atoms, 18 k-points): from 17 s (bands at 38 k-points) to 2.3 min (bands at 286 k-points) on 16 vCPUs, summing to 4.7 min.", "BoltzTraP2, band interpolation and Boltzmann transport (68 atoms, 9 bands, 519 irreducible k-points): 4 s on 4 vCPUs (Intel Xeon).", "Together these used 75 vCPU-minutes."]}}